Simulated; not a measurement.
{"formula": "KCeUS4", "space_group": "Imma", "property": "magnetic ordering temperature, exchange couplings and magnons", "method": {"name": "r²SCAN+rVV10 fit to collinear orders' energies, with a classical Monte Carlo", "program": "The DFT code and UppASD 6.0.2", "known_error": "Our tests had too few crystals with such spins to give its error."}, "notes": ["These values belong to the calculated collinear order, which may well not be the real one, and another order would have others.", "The Curie–Weiss temperature is much rougher than an ordering temperature, and can have the wrong sign where couplings compete.", "The remaining notes are on the crystal's structure and ground state.", "r²SCAN leaves the 4f electron of trivalent Ce at the Fermi level, which can make an insulator a metal. A partly filled 4f shell has several states in r²SCAN, and a calculation can end in one that is up to 0.1 eV per atom above the lowest.", "A partly filled 5f shell has several states in r²SCAN, and a calculation can end in one that is up to 0.1 eV per atom above the lowest, with another gap and another ranking of the magnetic orders.", "The ground state's moments on uranium are the spins alone, without the orbital moments that spin–orbit coupling brings. The real moments on uranium, and their order, may be quite different, or they may vanish.", "r²SCAN puts the filled 5f levels of uranium too high and the empty ones too low, so the real gap may be much wider than r²SCAN's.", "With spin–orbit coupling a gap in r²SCAN+rVV10 is usually too narrow, so it needn't be nearer the real one than the gap without.", "r²SCAN+rVV10 can choose the wrong magnetic order, or give one to a crystal that really has none."], "caution": "Some of these results are doubtful; see the notes after them.", "values": {"curie_temperature_K": null}, "structure": {"cell": {"a": 8.396, "b": 8.626, "c": 11.968}, "sites": [["K", "4e", 0, 0.25, 0.6274], ["Ce", "4a", 0, 0, 0], ["U", "4c", 0.25, 0.25, 0.25], ["S", "8h", 0, 0.0448, 0.2385], ["S", "8i", 0.2208, 0.25, 0.0257]], "relaxed_in": "r²SCAN+rVV10", "starting_structure": "a calculated one from the Alexandria database"}, "ground_state": {"method": "r²SCAN+rVV10", "program": "dft", "energy_above_hull_meV_per_atom": 109, "magnetic_order": "ferrimagnetic", "kind_of_order_is_decided_in_this_method": false}, "notes_on_the_results": {"notes": ["Those differ slightly, which adds to the error of any difference between the runs, and can by itself fail a check.", "The fit is too poor for any of the figures below to be given as a value. Such a misfit comes from couplings of more than two spins, from orbitals that are filled differently in different orders, or from longer couplings than could be fitted.", "The couplings are from the energies of collinear orders, with the relaxed crystal held. 21 runs were made, in cells of up to 28 atoms, of which 2 are left out, for moments that changed their sizes or directions. The k-meshes have 24 to 48 points.", "They are fitted to E = −Σ J e·e over pairs of unit vectors, so a positive J favours parallel spins. There are 7 couplings, out to 7.4 Å, which take in those of longer bonds. Of the couplings, 5 are too small to tell from none, and taken as none. The fit misses the energies by 7.8 meV per spin, where those energies span 47 meV per spin. The spins are Ce 1.0 and U 2.0 μB, by the orders' net moments. Spin–orbit coupling is left out, and the functional describes the f moments of Ce and U badly, so what follows may be far from the truth.", "The chief couplings in meV, each with the first atom's number of such neighbours and how their spins lie: Ce–U +5.5 (4 at 4.24 Å, half opposed); U–U −8.0 (4 at 7.38 Å, parallel).", "All of one atom's couplings add up to: Ce 0.00, U −32.0 meV. In such a sum each counts as positive where it favours this order. In the model, parallel spins lie 11 meV per spin below this order, with the structure held.", "Cooled in UppASD, the model ends in a spiral or canted state, 18 meV per spin below this order. In that state the Ce–U pairs at 4.24 Å that are opposed in this order have a mean cosine of +0.34, and the U–U pairs at 7.38 Å that are parallel in this order have a mean cosine of −0.77.", "In a classical Monte Carlo (UppASD) the cooled state orders at 24 K, against 124 K in mean field. That state isn't the collinear order that was calculated. The Curie–Weiss temperature is −31 K for these classical spins. In a ferrimagnet the Curie–Weiss temperature describes only the susceptibility far above the transition, and says little about the transition itself.", "With the same couplings, quantum spins that all had one S would have mean-field and Curie–Weiss temperatures (S + 1)/S times as large as these classical ones. But the model's moments differ in size, and if the real spins do too, no such factor holds.", "The remaining notes are on the crystal's structure and ground state.", "The magnetic order is undecided, since the runs disagree on how the lowest states rank."]}, "run_times": {"this_property": ["r²SCAN+rVV10 single point, 20 runs (spin-polarised): from 92 s (14 atoms, 48 k-points) to 22 min (28 atoms, 24 k-points) on 16 vCPUs, summing to 3.4 h.", "r²SCAN+rVV10 single point (14 atoms, 48 k-points, spin-polarised): 55 s on 16 vCPUs (Intel Xeon).", "UppASD, classical Heisenberg Monte Carlo temperature scan with the model's ground state (4 spins and 12 couplings per cell, supercells of some thousands of spins): 43 s on 16 vCPUs (AMD EPYC).", "Together these used 55 vCPU-hours."]}}